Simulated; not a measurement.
{"material": "amorphous SiO₂/largely crystalline HfO₂ with an oxide layer of Yb", "family": "dipole layers between amorphous silica and largely crystalline hafnia", "design": {"dopant": "Yb", "codopant": null, "share": 50}, "added_cations_1e14_per_cm2": {"Yb": 7.26}, "method": "Learned potentials made this structure. NEP89 quenched the two films, and PET-MAD relaxed them, and then, with every mass set to 25 u, melted the middle of the stack at 5000 K, held it at 3200 K for 4.5 ps, cooled it to 1400 K in 9 ps and then to 100 K, and relaxed it. r²SCAN in VASP at 420 eV (PAW, Γ point, dipole correction) then relaxed it for up to 12 steps, towards 0.12 eV/Å. Atoms tagged 0 stayed where the potentials put them, and those tagged 2 moved as one body. A threshold shift is the vacuum step of a blank, which is the same stack with a layer of HfO₂, less this stack's. The learned potential is poor for open 4f shells, so it melted Lu in place of Yb, and only the DFT relaxation tells the two apart. There Yb is trivalent, with its 4f electrons held in the core, so their levels are left out of the gap. Our DFT code has no PAW file of Eu, Gd or Yb with 4f in the core, so VASP calculated these cells. The undoped ones are our DFT code's.", "check_against_measurements": "This method missed its check: for six elements, differences between mean shifts were 0.32 V off, where 0.25 was allowed and predicting no change gives 0.44. That supports a large change's direction, and not its size. The other quantities are unchecked. No measured shift was compared for Yb.", "limits": "There is no silicon channel, gate metal or fixed charge, and the layer was put at the interface by hand. The potentials have no explicit long-range electrostatics. PET-MAD's energies favour large dipoles more than r²SCAN's do, so it probably exaggerates differences between layers. The slab's free faces can set its gap. The melt's height is fixed by an assumed volume for each oxide, which the added thickness mostly repeats.", "note": "This is one small glass. Its step scatters from glass to glass by 0.6 to 1.2 V, depending on the layer, so only the mean of many is a prediction. A state's shares are of its weight inside VASP's PAW spheres, and another division would give other shares.", "zero_of_the_shifts": "The blank only adds HfO₂ to HfO₂, which should shift nothing, yet its vacuum step lies 0.26 ± 0.05 V from that of the stack with no layer, for an unknown cause. So the zero of these shifts is unsure by about that much, and those from the blank were mostly more negative than the measured ones.", "threshold_shift_of_all_cells_V": {"mean": -0.272, "standard_error": 0.088, "cells": 127, "mean_from_the_stack_with_no_layer": -0.004}, "r2SCAN": {"vacuum_step_hafnia_less_silica_eV": -2.174, "slab_gap_eV": 3.538, "highest_filled_state_shares": {"O": 0.91, "Si": 0.01, "Hf": 0.0, "Yb": 0.08}, "lowest_empty_state_shares": {"O": 0.14, "Si": 0.0, "Hf": 0.86, "Yb": 0.0}, "threshold_shift_V": 0.582, "largest_force_left_eV_per_angstrom": 0.151, "dopants": {"Yb": {"effective_coordination_number": 5.37, "oxygen_bond_angstrom": 2.2, "share_of_its_oxygens_on_Si": 0.47, "share_of_its_oxygens_on_Hf": 0.53}}, "Si_O_Si_bridges": 39, "oxygens_on_one_Si": 18, "O_O_bonds": 0}, "structure_from_the_learned_potentials": {"cell_angstrom": [10.5, 10.5, 29.0], "elements": "O O O Si O O Si O O Si Si Si O O Si Si O Si O Si O Si Si Si O O Si O Si O O O Si Si O O Si O O Si O O Si O O O O O O O O O O Si O Si Si O O Si O O O O O O O O Si O O O O O O O Hf Hf Hf Hf Hf Hf O Hf O Hf O O O O Hf O Hf O O O Hf O O Hf O O O O O O Hf Hf O O O O Hf Hf O O O O O O O O O O Hf O O O O O Hf Hf Hf Hf O Hf O Hf O O O O O Hf Yb O Yb O Yb O O O O O Yb O O Yb O O Yb Yb O Yb", "tags": "10010000100000111011110111110010001010000100001011110011000110000111010121122221211111121222112222112211111121212121211121222121221122221212122111111111111111111111", "positions_angstrom": [[10.13, 4.674, 20.188], [1.394, 6.51, 7.406], [8.62, 4.161, 5.149], [1.349, 4.306, 12.021], [8.257, 10.079, 8.688], [5.277, 7.773, 5.621], [3.845, 8.242, 6.188], [9.301, 0.424, 6.587], [4.881, 8.061, 10.294], [4.896, 7.31, 8.899], [1.675, 0.043, 8.774], [8.517, 4.153, 8.277], [9.757, 8.275, 7.32], [2.667, 0.768, 7.737], [8.211, 10.121, 10.324], [9.922, 0.5, 18.985], [7.799, 3.539, 11.765], [6.628, 7.547, 6.474], [4.355, 5.779, 9.33], [2.575, 10.113, 11.81], [4.163, 2.917, 9.951], [6.399, 7.822, 14.391], [4.367, 3.67, 6.192], [5.521, 8.908, 11.485], [9.229, 9.18, 11.052], [10.46, 3.951, 11.185], [8.981, 4.547, 11.129], [1.592, 3.293, 13.211], [2.022, 5.938, 6.024], [6.277, 7.185, 8.041], [6.04, 7.913, 12.7], [3.202, 4.806, 6.057], [3.911, 0.792, 6.727], [8.727, 9.536, 7.238], [6.542, 2.358, 9.562], [3.847, 7.892, 7.792], [0.58, 6.339, 14.196], [3.892, 2.138, 5.769], [4.679, 3.568, 7.781], [0.535, 7.675, 8.127], [0.061, 2.708, 6.318], [8.94, 10.278, 17.912], [7.195, 4.681, 5.819], [7.486, 8.92, 6.407], [1.434, 8.998, 8.37], [0.747, 5.16, 5.307], [6.681, 9.751, 10.813], [3.81, 9.864, 5.946], [0.148, 7.064, 9.546], [8.378, 1.15, 10.869], [2.883, 1.601, 16.407], [6.063, 1.63, 12.139], [7.202, 4.192, 7.357], [10.064, 4.243, 5.968], [8.712, 5.921, 11.919], [4.052, 4.54, 10.414], [5.148, 2.332, 8.709], [7.341, 6.294, 5.758], [0.371, 0.977, 8.573], [7.136, 2.151, 11.075], [2.272, 0.125, 10.301], [2.702, 7.331, 5.434], [9.688, 4.899, 7.42], [8.979, 2.593, 8.393], [5.714, 4.137, 5.341], [2.503, 4.598, 10.938], [5.068, 4.81, 11.631], [8.353, 4.847, 9.678], [9.943, 1.676, 7.442], [1.63, 8.901, 12.241], [5.21, 1.019, 7.723], [4.263, 9.841, 11.995], [9.904, 1.004, 23.851], [9.965, 7.666, 19.266], [7.123, 7.839, 17.69], [1.154, 3.397, 21.835], [2.907, 4.814, 22.316], [1.154, 2.152, 23.423], [8.16, 7.396, 23.426], [0.347, 8.595, 17.598], [6.406, 4.815, 22.316], [8.109, 3.47, 19.705], [2.024, 9.264, 16.493], [5.179, 2.049, 16.238], [5.046, 7.933, 15.31], [2.904, 0.118, 17.789], [6.132, 10.006, 20.156], [8.166, 8.646, 21.844], [10.402, 5.301, 15.241], [1.156, 5.925, 22.036], [9.907, 10.06, 22.329], [1.158, 8.646, 21.843], [1.233, 3.13, 19.762], [6.921, 6.313, 14.48], [9.91, 8.693, 23.806], [2.906, 8.694, 23.799], [8.155, 2.149, 23.421], [2.904, 3.447, 23.791], [1.158, 3.956, 17.93], [3.453, 4.406, 18.012], [9.905, 3.445, 23.796], [4.655, 0.676, 22.032], [1.463, 6.887, 17.852], [5.154, 3.502, 17.652], [3.107, 5.059, 16.302], [6.787, 2.061, 19.676], [4.467, 8.287, 19.759], [4.57, 1.246, 13.369], [4.657, 5.929, 22.028], [2.456, 4.79, 20.016], [6.403, 3.446, 23.787], [9.918, 8.779, 15.974], [2.904, 10.063, 22.325], [6.518, 6.064, 18.456], [2.91, 6.252, 23.844], [9.894, 2.112, 19.258], [8.158, 0.672, 22.037], [8.275, 4.565, 17.916], [0.996, 5.758, 12.709], [2.991, 2.226, 19.281], [2.905, 1.006, 23.847], [4.908, 0.717, 17.904], [1.153, 0.674, 22.038], [4.653, 3.402, 21.833], [6.405, 10.063, 22.325], [4.543, 6.176, 18.273], [6.407, 6.252, 23.844], [9.631, 10.158, 20.293], [8.161, 3.397, 21.835], [8.158, 5.925, 22.032], [10.006, 4.22, 16.822], [4.983, 1.268, 19.834], [4.654, 2.152, 23.417], [4.658, 7.398, 23.423], [9.906, 6.25, 23.849], [9.907, 4.812, 22.321], [4.829, 0.241, 15.008], [1.157, 7.397, 23.427], [10.154, 7.575, 13.708], [6.408, 8.694, 23.796], [3.435, 10.187, 19.96], [4.656, 8.651, 21.84], [6.403, 1.006, 23.845], [1.097, 6.512, 19.813], [0.987, 9.107, 14.402], [0.012, 0.46, 14.427], [7.978, 8.736, 19.596], [2.576, 0.745, 13.017], [5.931, 9.513, 16.584], [4.783, 2.834, 14.456], [0.91, 0.043, 18.444], [6.702, 4.797, 20.099], [10.023, 2.492, 16.044], [4.159, 8.837, 17.804], [6.709, 5.484, 12.618], [7.293, 9.095, 14.879], [2.761, 7.431, 20.168], [3.288, 7.176, 16.394], [6.288, 7.328, 19.986], [6.952, 1.132, 16.228], [8.799, 0.152, 15.656], [10.35, 7.558, 11.503], [1.865, 7.101, 14.822], [1.322, 2.029, 14.814]]}, "structure_after_r2SCAN": {"cell_angstrom": [10.5, 10.5, 29.0], "elements": "O O O Si O O Si O O Si Si Si O O Si Si O Si O Si O Si Si Si O O Si O Si O O O Si Si O O Si O O Si O O Si O O O O O O O O O O Si O Si Si O O Si O O O O O O O O Si O O O O O O O Hf Hf Hf Hf Hf Hf O Hf O Hf O O O O Hf O Hf O O O Hf O O Hf O O O O O O Hf Hf O O O O Hf Hf O O O O O O O O O O Hf O O O O O Hf Hf Hf Hf O Hf O Hf O O O O O Hf Yb O Yb O Yb O O O O O Yb O O Yb O O Yb Yb O Yb", "tags": "10010000100000111011110111110010001010000100001011110011000110000111010121122221211111121222112222112211111121212121211121222121221122221212122111111111111111111111", "positions_angstrom": [[10.074, 5.268, 20.033], [1.394, 6.51, 7.406], [8.62, 4.161, 5.149], [1.37, 4.48, 11.987], [8.257, 10.079, 8.688], [5.277, 7.773, 5.621], [3.845, 8.242, 6.188], [9.301, 0.424, 6.587], [4.886, 8.108, 10.271], [4.896, 7.31, 8.899], [1.675, 0.043, 8.774], [8.517, 4.153, 8.277], [9.757, 8.275, 7.32], [2.667, 0.768, 7.737], [8.219, 10.193, 10.311], [9.883, 1.078, 18.792], [7.785, 3.594, 11.784], [6.628, 7.547, 6.474], [4.374, 5.79, 9.308], [2.584, 10.189, 11.771], [4.154, 2.93, 9.965], [6.36, 8.062, 14.338], [4.367, 3.67, 6.192], [5.502, 9.003, 11.441], [9.272, 9.293, 11.046], [10.438, 4.11, 11.252], [8.932, 4.637, 11.151], [1.719, 3.465, 13.154], [2.022, 5.938, 6.024], [6.277, 7.185, 8.041], [5.992, 8.028, 12.674], [3.202, 4.806, 6.057], [3.911, 0.792, 6.727], [8.727, 9.536, 7.238], [6.538, 2.404, 9.56], [3.847, 7.892, 7.792], [0.617, 6.598, 14.141], [3.892, 2.138, 5.769], [4.679, 3.568, 7.781], [0.535, 7.675, 8.127], [0.061, 2.708, 6.318], [8.949, 10.776, 17.724], [7.195, 4.681, 5.819], [7.486, 8.92, 6.407], [1.434, 8.998, 8.37], [0.747, 5.16, 5.307], [6.693, 9.818, 10.793], [3.81, 9.864, 5.946], [0.118, 7.054, 9.534], [8.384, 1.222, 10.863], [2.837, 2.058, 16.286], [6.058, 1.68, 12.126], [7.202, 4.192, 7.357], [10.064, 4.243, 5.968], [8.619, 6.008, 11.937], [4.06, 4.573, 10.387], [5.148, 2.332, 8.709], [7.341, 6.294, 5.758], [0.371, 0.977, 8.573], [7.136, 2.213, 11.071], [2.301, 0.187, 10.266], [2.702, 7.331, 5.434], [9.688, 4.899, 7.42], [8.979, 2.593, 8.393], [5.714, 4.137, 5.341], [2.5, 4.698, 10.87], [5.077, 4.856, 11.605], [8.348, 4.861, 9.674], [9.943, 1.676, 7.442], [1.622, 8.978, 12.168], [5.21, 1.019, 7.723], [4.259, 9.966, 11.939], [9.836, 1.637, 23.679], [9.906, 8.247, 19.15], [7.096, 8.396, 17.567], [1.086, 4.03, 21.663], [2.839, 5.447, 22.144], [1.086, 2.784, 23.251], [8.092, 8.029, 23.254], [0.253, 9.133, 17.452], [6.338, 5.448, 22.144], [8.043, 4.038, 19.569], [1.904, 9.772, 16.326], [5.118, 2.457, 16.063], [5.004, 8.253, 15.242], [2.839, 0.564, 17.626], [6.093, 10.598, 20.007], [8.098, 9.278, 21.672], [10.462, 5.526, 15.162], [1.088, 6.558, 21.864], [9.839, 10.693, 22.157], [1.09, 9.279, 21.671], [1.195, 3.674, 19.635], [6.878, 6.553, 14.516], [9.842, 9.325, 23.634], [2.838, 9.327, 23.627], [8.088, 2.782, 23.249], [2.836, 4.08, 23.619], [1.114, 4.445, 17.804], [3.45, 4.836, 17.913], [9.837, 4.078, 23.624], [4.587, 1.309, 21.86], [1.376, 7.439, 17.705], [5.082, 3.833, 17.538], [3.096, 5.475, 16.208], [6.724, 2.644, 19.55], [4.386, 8.841, 19.642], [4.462, 1.548, 13.234], [4.589, 6.562, 21.856], [2.385, 5.343, 19.861], [6.335, 4.078, 23.615], [9.821, 9.155, 15.836], [2.836, 10.695, 22.153], [6.49, 6.634, 18.328], [2.842, 6.884, 23.672], [9.827, 2.701, 19.052], [8.09, 1.305, 21.865], [8.22, 5.062, 17.775], [1.058, 5.942, 12.69], [2.961, 2.804, 19.178], [2.837, 1.639, 23.675], [4.844, 1.149, 17.733], [1.085, 1.307, 21.866], [4.585, 4.035, 21.661], [6.337, 10.696, 22.153], [4.539, 6.607, 18.122], [6.339, 6.885, 23.672], [9.546, 10.792, 20.128], [8.093, 4.03, 21.663], [8.09, 6.558, 21.86], [9.943, 4.545, 16.741], [4.935, 1.822, 19.599], [4.586, 2.785, 23.245], [4.591, 8.031, 23.251], [9.838, 6.883, 23.677], [9.839, 5.445, 22.149], [4.697, 0.632, 14.913], [1.089, 8.03, 23.255], [10.117, 7.766, 13.646], [6.34, 9.327, 23.624], [3.378, 10.734, 19.793], [4.589, 9.284, 21.668], [6.335, 1.638, 23.673], [1.019, 7.05, 19.635], [0.883, 9.418, 14.239], [-0.095, 0.792, 14.272], [7.914, 9.332, 19.446], [2.509, 0.827, 12.966], [5.828, 9.926, 16.415], [4.834, 3.176, 14.241], [0.88, 0.604, 18.311], [6.661, 5.388, 19.952], [9.971, 2.8, 15.991], [4.062, 9.284, 17.668], [6.638, 5.529, 12.72], [7.208, 9.401, 14.741], [2.698, 7.963, 20.019], [3.23, 7.584, 16.318], [6.218, 7.916, 19.835], [6.868, 1.502, 16.053], [8.688, 0.495, 15.453], [10.325, 7.634, 11.465], [1.835, 7.463, 14.751], [1.237, 2.304, 14.765]]}, "run_times": ["melt and quench of 2 cells with the learned potential PET-MAD, 64 runs (164 atoms): 2,050 to 5,884 s each on 4 vCPUs (AMD EPYC, Intel Xeon).", "r²SCAN relaxation in VASP, 128 runs (164 atoms): 921 to 14,231 s each on 16 vCPUs (AMD EPYC, Intel Xeon).", "HSE06 single point in VASP, 4 runs (164 atoms): 1,206 to 1,840 s each on 16 vCPUs (AMD EPYC)."]}